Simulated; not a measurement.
{"formula": "HoVO3", "space_group": "P2_1/c", "property": "relaxed structure and formation energy", "method": {"name": "r²SCAN+U (U = 1 eV on V)", "program": "our DFT code", "known_error": "On oxides and halides with a U in our tests, it missed measured formation enthalpies by 0.03 eV per atom and volumes by 1% on average. Its competing phases and elements may have used any of our builds. Put on one zero, their energies agreed within 0.13 meV per atom in nine of ten, but about one magnetic run in fifty ended in another state."}, "notes": ["A learned potential took the relaxation's first steps, and DFT finished it. No distortion of lower symmetry was looked for, except any that an order of spins or orbitals brings, so the crystal may be unstable against one.", "The hull is built from a list of measured and predicted phases of these elements, in the same method. Most of those were relaxed by a learned potential and then loosely by DFT, which in a few left the potential's cell as it was.", "The energies of the metals with a U, and of O₂, F₂ and Cl₂, each have a shift that is fitted to measured formation enthalpies.", "A label such as V1 counts that element's sites, in the structure's order.", "Our list of phases has no other structure of this formula, so none was compared.", "Ho is calculated as trivalent, with its 4f electrons held in the core, so their moment and levels are left out. Its PAW file is pslibrary's, regenerated with an added f projector that was set by agreement with VASP.", "In our tests on oxides, the gap in r²SCAN with a U missed measured ones by 0.5 eV on average, and was about as often too wide as too narrow.", "r²SCAN+U can choose the wrong magnetic order, or give one to a crystal that really has none.", "With a U, an order of the d orbitals can distort a crystal far more than it really does."], "caution": "Some of these results are doubtful; see the notes after them.", "structure": {"cell": {"a": 7.498, "b": 5.249, "c": 5.638, "beta": 90.06}, "sites": [["Ho", "4e", 0.2501, 0.0228, 0.4273], ["V", "2a", 0, 0, 0], ["V", "2b", 0.5, 0, 0], ["O", "4e", 0.0578, 0.1941, 0.6889], ["O", "4e", 0.2502, 0.6157, 0.541], ["O", "4e", 0.4402, 0.1837, 0.7005]], "relaxed_in": "r²SCAN+U (U = 1 eV on V)", "before_relaxation": {"source": "a measured one from the Crystallography Open Database", "space_group": "Pnma", "cell": {"a": 5.614, "b": 7.626, "c": 5.303}, "sites": [["Ho", "4c", 0.074, 0.25, 0.479], ["V", "4a", 0, 0, 0], ["O", "4c", 0.47, 0.25, 0.604], ["O", "8d", 0.198, 0.551, 0.682]]}}, "values": {"formation_energy_eV_per_atom": -3.323, "energy_above_hull_meV_per_atom": 0, "band_gap_eV": 1.32, "gap_is_direct": false, "least_direct_gap_eV": 1.36, "density_g_per_cm3": 7.9, "volume_Å3_per_atom": 11.09, "magnetic_order_without_4f_moments": "antiferromagnetic", "kind_of_order_is_decided_in_this_method": true, "net_moment_without_4f_moments_μB_per_formula_unit": 0.0, "dimensions_of_bonding": 3, "is_polar": false, "nearest_neighbours_Å": {"V–O": 1.97, "Ho–O": 2.23}, "neighbours": {"Ho": "8 O at 2.23 to 2.66 Å [1 more O at 3.18 Å]", "V1": "6 O (2 at 1.97, 2 at 1.99 and 2 at 2.07 Å) [VO₆ octahedron]", "V2": "6 O (2 at 1.98, 2 at 2.00 and 2 at 2.06 Å) [VO₆ octahedron]", "O1": "2 V at 1.97 and 2.07 Å and 3 Ho (1 at 2.25, 1 at 2.47 and 1 at 2.66 Å)", "O2": "2 V at 1.98 and 1.99 Å (142° apart) and 2 Ho at 2.23 and 2.30 Å", "O3": "2 V at 2.00 and 2.06 Å and 3 Ho (1 at 2.26, 1 at 2.46 and 1 at 2.66 Å)"}, "shortest_distances_of_other_pairs_Å": {"Ho–V": 3.05, "Ho–Ho": 3.69, "V–V": 3.75}, "lowest_mixture_of_other_formulas": [{"formula": "Ho3VO6", "space_group": "R-3", "share_of_atoms": 0.667, "formation_energy_eV_per_atom": -3.657, "structure_is_from": "Alexandria"}, {"formula": "V2O3", "space_group": "C2/c", "share_of_atoms": 0.333, "formation_energy_eV_per_atom": -2.517, "structure_is_from": "the Materials Project"}], "energy_above_that_mixture_meV_per_atom": -47}, "measured": ["Measured at an unlisted temperature, in space group Pnma: a = 5.614 Å, b = 7.626 Å and c = 5.303 Å (Physica Status Solidi, Sectio A: Applied Research 50, 17, 1978; COD 1524091). The relaxed volume is 2.3% smaller. The relaxed crystal is less symmetric than the measured one: its cell's shape differs by strains of up to 1.2%, and its atoms are displaced by up to 0.10 Å.", "The measured magnetic order of its V atoms is antiferromagnetic, in a G-type pattern, by neutron diffraction, on a powder, at low temperature (quoted by Tung et al., arXiv:0807.4195, 2008).", "The measured Néel temperature of its V atoms is 113 K, by thermal expansion, on a single crystal (Sikora et al., Journal of Magnetism and Magnetic Materials, 2007).", "A real order can be non-collinear, or repeat over a longer distance than any of the few arrangements that are calculated.", "Measured on HoVO3 (Pnma): volume 11.35 Å³/atom (diffraction)."], "notes_on_the_results": {"notes": ["The crystal's structure is within 0.1 Å of space group Pnma.", "The crystal's relaxation began in space group Pnma with 20 atoms in the primitive cell, and didn't keep that symmetry.", "The formation energy is relative to hcp Ho (with weak ferromagnetic 5d moments in r²SCAN+U; another order or stacking of that metal may lie slightly lower), V's fitted energy and O₂'s fitted energy.", "Formation energies here have false steps from one lanthanide to the next. In our tests against measurement, and relative to La₂O₃, the sesquioxides in plain r²SCAN are bound too weakly by 0.4 eV for each Pr, 0.25 for Nd and 0.1 for Sm, and too strongly for Tb to Tm. The steps are smaller in alloys. The energy above the hull mostly cancels these steps. These calculations overstate the lanthanides' contraction. In our r²SCAN tests against measured cells, insulators' volumes were typically 2% too large with Pr or Nd and 1 to 2% too small with Dy to Tm, against 0.5% too large with Y, La or Lu.", "Occupations of the d shells' natural orbitals, out of 1 for each spin, with U = 1 eV on V: V2, majority 0.97 × 2, 0.28, 0.22, 0.15 and minority 0.23, 0.21, 0.11, 0.09, 0.08; V1, majority 0.98, 0.96, 0.28, 0.21, 0.16 and minority 0.23, 0.20, 0.12, 0.09, 0.07.", "The electrons with a U may settle in several states, and this is the lowest that a search found in this cell. The orbitals with a U have less symmetry than the starting structure, and the atoms were free to follow.", "The band gap is indirect, from the zone-boundary point k = (0, 0, 0.5) to the zone-boundary point k = (0, 0.5, 0.5). The least direct gap lies at the zone-boundary point k = (0, 0.5, 0.5). Here k is in the reciprocal axes of the conventional cell."]}, "run_times": {"relaxation_and_ground_state": ["Our DFT code, r²SCAN+U single point, 10 runs (20 atoms): from 13 s (24 k-points, spin-polarised, light settings) to 57 s (96 k-points, spin-polarised, light settings) on 4 vCPUs, summing to 5.4 min.", "Our DFT code, r²SCAN+U single point, 55 runs: from 7 s (20 atoms, 48 k-points, spin-polarised, light settings) to 93 s (40 atoms, 50 k-points, spin-polarised, light settings) on 16 vCPUs, summing to 28 min.", "Our DFT code, r²SCAN+U search for the lowest filling of the orbitals, 2 runs (20 atoms, 18 k-points, spin-polarised, light settings): 28 s to 7.4 min each on 4 vCPUs (AMD EPYC).", "Our DFT code, r²SCAN+U search for the lowest filling of the orbitals, 2 runs (20 atoms, 12 k-points, spin-polarised, light settings): 9 to 53 s each on 16 vCPUs (Intel Xeon).", "Our DFT code, r²SCAN+U relaxation, 20 runs (20 atoms, spin-polarised): from 17 s (90 k-points, 6 steps) to 89 s (180 k-points, 2 steps) on 16 vCPUs, summing to 13 min.", "Our DFT code, r²SCAN+U single point with band energies, 2 runs (20 atoms, 180 k-points, spin-polarised): 47 s (bands at 156 k-points) and 67 s (bands at 45 k-points) on 16 vCPUs (Intel Xeon).", "Together these used 13 vCPU-hours."]}}